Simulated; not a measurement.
{"formula": "MgAg2Au9", "space_group": "P4/mmm", "property": "Bader charges", "method": {"name": "r²SCAN, with Bader's analysis of the density", "program": "our DFT code", "known_error": "In our tests on over 100 crystals, our DFT code's and VASP's mean charges of an element differed by 0.01 e in the median, and by about 0.3 e at most, in perchlorates, where our DFT code's match a calculation with all the electrons."}, "notes": ["Sites are numbered by element in the order of the structure's list, and are given only where an element's atoms differ by 0.05 e or more.", "A Bader charge is not an oxidation state: in a salt it's usually smaller, and in an alloy it also counts how the atoms share the space.", "Our own script averages the atoms' charges, and gives any maximum of the density on a bond between two like atoms of a non-metal or metalloid to those atoms.", "Electrons between the atoms, as in an electride, count as an atom's unless the density has a maximum there.", "The values leave out spin–orbit coupling."], "values": {"mean_charges_e": {"Mg": 1.65, "Ag": 0.29, "Au": -0.25}, "charges_of_unlike_sites_e": {"Au1": -0.48, "Au2": -0.1, "Au3": -0.11, "Au4": -0.33}, "mean_basin_volumes_Å3": {"Mg": 5.5, "Ag": 15.2, "Au": 19.2}}, "structure": {"cell": {"a": 4.118, "c": 12.286}, "sites": [["Mg", "1a", 0, 0, 0], ["Ag", "2g", 0, 0, 0.3337], ["Au", "1c", 0.5, 0.5, 0], ["Au", "2e", 0, 0.5, 0.5], ["Au", "2h", 0.5, 0.5, 0.3325], ["Au", "4i", 0, 0.5, 0.1641]], "relaxed_in": "r²SCAN", "starting_structure": "a calculated one from the Alexandria database"}, "ground_state": {"method": "r²SCAN", "program": "our DFT code", "energy_above_hull_meV_per_atom": 1, "magnetic_order": "none"}, "run_times": {"this_property": ["Our DFT code, r²SCAN single point with Bader charges (12 atoms, 432 k-points): 32 s on 4 vCPUs (AMD EPYC)."]}}